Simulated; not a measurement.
{"formula": "Ga2S3", "space_group": "Cc", "property": "point defect", "of": {"defect": "Zn on Ga's site", "site": ["Ga", "4a", 0.159, 0.4024, 0.4902]}, "method": {"name": "r²SCAN supercell at one k-point, searched from several starting structures in PBEsol, corrected for its size, and set against HSE06's band edges", "program": "VASP 6.6.1, with our DFT code for the band edges and the permittivity, and pydefect 0.10.1 for the correction", "known_error": "Twenty-four acceptors' levels were 0.26 eV from measured ones on average, and mostly too deep, and localised holes were up to 0.8 eV too deep; formation energies were 0.5 eV off for Schottky and Frenkel pairs, nearly all in halides, and a like calculation of neutral oxygen vacancies was 0.8 eV off."}, "notes": ["The remaining notes are on the crystal's structure and ground state.", "The gap in r²SCAN is typically 20 to 30% too narrow, by our tests."], "caution": "Some of these results are doubtful; see the notes after them.", "structure": {"cell": {"a": 11.254, "b": 6.459, "c": 7.059, "beta": 121.07}, "sites": [["Ga", "4a", 0, 0.0663, 0], ["Ga", "4a", 0.159, 0.4024, 0.4902], ["S", "4a", 0.0304, 0.4128, 0.1076], ["S", "4a", 0.202, 0.0894, 0.6343], ["S", "4a", 0.3631, 0.4129, 0.117]], "relaxed_in": "r²SCAN", "starting_structure": "a measured one from the Crystallography Open Database"}, "values": {"host_band_gap_eV": 2.94, "stable_charges": [0, -1], "further_charges_may_be_stable": true, "transition_levels": [{"charges": "0/-1", "above_valence_band_eV": 0.86, "below_conduction_band_eV": 2.08, "kind": "hole localised at the defect"}], "formation_energy_with_fermi_level_at_valence_band_top_eV": {"0": 0.91, "-1": 1.77}, "formation_energy_with_fermi_level_in_mid_gap_eV": 0.29, "growth_for_these_energies": {"favours_the_defect": "most", "chemical_potentials_from_elements_at_0_K_eV": {"Zn": -2.17, "Ga": -2.03}, "in_equilibrium_with": ["elemental S", "solid ZnGa₂S₄ from the Materials Project"]}, "unpaired_electrons": {"0": 1, "-1": 0}, "capture_of_a_carrier": {"charge_before": 0, "captures": "electron", "zero_phonon_line_eV": 2.09, "relaxation_energy_eV": 0.43, "mean_phonon_energy_meV": 30, "huang_rhys_factor": 14.1, "classical_barrier_to_nonradiative_capture_eV": 1.6, "emission_peak_if_radiative_eV": 1.66, "emission_width_at_300_K_eV": 0.37}}, "ground_state": {"method": "r²SCAN", "program": "our DFT code", "energy_above_hull_meV_per_atom": 0, "magnetic_order": "none"}, "notes_on_the_results": {"notes": ["Charges from +1 to −1 were calculated, in a supercell of 50 atoms whose images lie 9.7 Å apart. There, at one mean-value k-point, away from Γ, VASP relaxed eight defect structures with PBEsol, and then, with r²SCAN, the best at each charge that the defect held. A relaxation stops, often at its first step in the second functional, once it is predicted to gain under 4 meV more in the first or 8 meV in the second, and that gain is counted. One that runs out of steps may have up to 50 meV left. The size correction (after Kumagai and Oba) uses a static permittivity of 7.8 to 11.7 by axis. Of two sites it is on the one that is lowest at a charge of −1, by 0.01 eV in PBEsol. Its other charges were started only there, and on another site its levels may differ.", "Aligned by the mean electrostatic potential, HSE06's valence-band top lies 0.42 eV below r²SCAN's, and its conduction-band bottom 0.20 eV above r²SCAN's, whose gap is 2.33 eV with the supercell's settings. Unless it is said below, a deep level stays put while those edges move, so its depth changes by that edge's shift.", "At the level (0/−1) the hole is localised on a single S (one with 1 Ga and 1 Zn neighbours). Its energy is taken from the orbital that it empties, in the distorted cell with that orbital filled, since r²SCAN would spread it out, and moves with the valence-band top from r²SCAN to HSE06. It isn't known whether the defect can turn positive, since no starting structure put a second hole into the first one's distortion.", "At a charge of −1, it has 4 S at 2.24 to 2.38 Å, where Ga had 4 S at 2.20 to 2.33 Å. At a charge of 0 the defect has the localised hole. 61% of its orbital is on one S, with 22% in all on two more S nearby. The first S's bond to Ga, of 2.16 Å, lengthens by 0.09 Å, and its bond to Zn, of 2.24 Å, lengthens by 0.08 Å. Farther out, one S at 3.73 Å moves most, by 0.36 Å inwards.", "At a charge of 0 the defect can capture an electron from the conduction-band bottom, which frees 2.09 eV. The atoms then move, by 3.2 amu^½ Å in mass-weighted distance, and give 0.43 eV to phonons, so the emission peaks at 1.66 eV. Of that relaxation, 0.12 eV is the correction for the cell's size, mostly for the ions' polarisation beyond it. The motion and its forces are only those within the cell. By the forces that set off that motion, the phonons' mean energy is 30 meV, and so the Huang–Rhys factor is 14. That makes the band 0.27 eV wide at half its height in the cold, and 0.37 eV at 300 K. The two states' parabolas cross 1.6 eV up, which is the classical barrier to capture without light. Any error in HSE06's gap passes into these energies. Stiff modes rule the phonons' mean energy, so the Huang–Rhys factor is a lower bound. In our tests in GaN, this method's emission peaks were 0.15 to 0.9 eV too low.", "With the Fermi level less than 1.18 eV below the conduction-band bottom its energy is below zero, so it would form until it had pushed the Fermi level back.", "Only the nearest neighbours are listed, so longer bonds may be left out. HSE06 often makes so wide a gap too narrow, by a few tenths of an eV or, in the widest, by over 2 eV, so levels may lie further from one edge or both than is given, and one just inside the true gap may be missed. The edges' error also passes into the formation energies of charged states, and of those with a shallow or localised carrier."]}, "run_times": {"this_property": ["Our DFT code, r²SCAN single point (10 atoms, 48 k-points): 10 s on 4 vCPUs (AMD EPYC).", "Our DFT code, HSE06 single point with band energies (10 atoms, 48 k-points, bands at 3 k-points): 65 s on 16 vCPUs (AMD EPYC).", "Our DFT code, r²SCAN single point with band energies (10 atoms, 100 k-points, bands at 4 k-points): 10 s on 4 vCPUs (AMD EPYC).", "Our DFT code, r²SCAN DFPT Γ-point phonons, permittivity and Born charges with their ground state (10 atoms, 72 k-points, further k-points of its own for the field's response): 42 s on 16 vCPUs (AMD EPYC).", "pydefect, finite-size charge corrections, 12 runs: 2 to 4 s each on 4 vCPUs, summing to 32 s.", "Its runs, timed or not, include those on the perfect crystal, and any on an element, but not those behind its hull of competing phases."]}}